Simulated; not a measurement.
{"formula": "Cd2GeO4", "space_group": "Fddd", "property": "band gap", "method": {"name": "HSE06, without phonons or spin–orbit coupling, but for the values that name the coupling", "program": "dft", "known_error": "In our tests on 31 oxides and halides of Zn, Cd, Ga, In, Ge, Sn or Sb, HSE06's gap was nearly always narrower than the measured one, by 0.55 eV on average."}, "notes": ["HSE06's band edges were sought on its k-mesh, at points where the ground state's bands lie at or near their edges, and where its own levels pointed to a narrower gap. So a place that symmetry doesn't fix is usually taken from those bands, and is only rough.", "Coordinates of k are in the reciprocal axes of the conventional cell."], "structure": {"origin_choice": 2, "cell": {"a": 6.176, "b": 10.076, "c": 11.943}, "sites": [["Cd", "16f", 0.125, 0.4396, 0.125], ["Ge", "8a", 0.125, 0.125, 0.125], ["O", "32h", 0.0344, 0.2619, 0.4513]], "relaxed_in": "r²SCAN", "starting_structure": "a calculated one from the Alexandria database"}, "values": {"band_gap_eV": 2.68, "gap_type": "indirect", "valence_top_at": "near k = (0.57, 0, 0)", "conduction_bottom_at": "Γ", "least_direct_gap_eV": 2.86, "least_direct_gap_at": "Γ", "band_gap_with_spin_orbit_eV": 2.67}, "measured": ["Measured on Cd2GeO4 (amorphous): optical gap 3.4 eV."], "ground_state": {"method": "r²SCAN", "program": "dft", "energy_above_hull_meV_per_atom": 7, "band_gap_eV": 1.66, "magnetic_order": "none"}, "notes_on_the_results": {"notes": ["The gap with spin–orbit coupling is HSE06's, less the 0.01 eV that the coupling takes from the gap in r²SCAN on this structure.", "The remaining notes are on the crystal's structure and ground state.", "The crystal lies 7 meV per atom above another structure of this formula, a measured one (COD 1525661) in space group Pnma."]}, "run_times": {"this_property": ["HSE06 single point with band energies (14 atoms, 63 k-points, bands at 5 k-points): 43 s on 16 vCPUs (Intel Xeon).", "r²SCAN+SOC single point with band energies (14 atoms, 48 k-points, with a search for the band edges over many further k-points): 12 s on 16 vCPUs (Intel Xeon).", "Together these used 15 vCPU-minutes.", "Of these, the runs added for a study of the band edges with spin–orbit coupling (methods run: r²SCAN+SOC) used 3.2 vCPU-minutes.", "A calculation may also rest on runs that weren't added for it."]}}